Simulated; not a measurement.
{"formula": "Ac2PbAt2", "space_group": "R-3m", "property": "refractive index and optical absorption", "method": {"name": "r²SCAN+rVV10 by independent particles, moved to HSE06's gap, without excitons, local fields, phonons or spin–orbit coupling", "program": "dft", "known_error": "In our test on PbTe, whose gap spin–orbit coupling nearly closes, this method falsely made it a solar cell of 28% efficiency."}, "notes": ["Local fields would lower the index and the absorption most for light polarised perpendicular to its layers. In our tests on four layered semiconductors, that index less the one within the layers was 0.2 to 0.6 too high, so a large birefringence may be half the real one, and a small one many times too small or of the wrong sign. If p, d or f levels of Pb and At form a band edge, spin–orbit coupling mixes them, which can shrink the spread between polarisations.", "The onsets share the error of HSE06's gap. In our tests on ten halides of Tl or Pb, HSE06 without spin–orbit coupling missed the measured gap by 0.3 eV on average, either way.", "In our tests on five halides of Tl or Pb, HSE06's gap with the coupling was 0.4 to 1.0 eV narrower than the measured one.", "Coordinates of k are in the reciprocal axes of the conventional cell.", "The remaining notes are on the crystal's structure and ground state.", "Nearly all the compounds of At from which the hull is built are copies of like elements' compounds, so a missing competing phase is likelier than usual.", "Spin–orbit coupling, left out unless a result names it, is strong in At. In our r²SCAN tests it raised four astatides' formation energies by 0.2 eV per At atom, lowered KAtF₄'s by as much, and narrowed the astatides' gaps by up to 0.9 eV.", "The ground state's two gaps alone don't show whether spin–orbit coupling has inverted the bands.", "Without spin–orbit coupling, the gap in r²SCAN+rVV10 of a compound of Pb, Bi or Po can be far wider than the real one, as it is in PbTe and Bi₂Te₃.", "With spin–orbit coupling a gap in r²SCAN+rVV10 is usually too narrow, unless the bands are inverted, so it needn't be nearer the real one than the gap without."], "caution": "Some of these results are doubtful; see the notes after them.", "values": {"refractive_index_at_long_wavelengths": 3.3, "electronic_permittivity": 10.9, "refractive_index_at_589_nm": 3.19, "refractive_index_at_589_nm_by_polarisation": {"across c": 2.99, "along c": 3.56}, "birefringence_at_long_wavelengths": 0.617, "birefringence_at_589_nm": 0.571, "abbe_number": null, "onset_of_direct_absorption_at_1_per_μm_eV": 0.87, "onset_above_band_gap_eV": 0.14, "onset_of_direct_absorption_at_10_per_μm_eV": 0.88, "direct_absorption_at_589_nm_per_μm": 22, "efficiency_of_an_ideal_solar_cell_0.5_μm_thick_by_direct_absorption_percent": 21.3}, "structure": {"cell": {"a": 4.849, "c": 33.798}, "sites": [["Ac", "6c", 0, 0, 0.3877], ["Pb", "3a", 0, 0, 0], ["At", "6c", 0, 0, 0.2155]], "relaxed_in": "r²SCAN+rVV10", "starting_structure": "a guess, made by putting other elements into another crystal's structure, with its cell estimated from like compounds, by learned potentials and a fit to DFT's volumes"}, "ground_state": {"method": "r²SCAN+rVV10", "program": "dft", "energy_above_hull_meV_per_atom": 0, "magnetic_order": "none"}, "notes_on_the_results": {"notes": ["Spin–orbit coupling takes much of HSE06's gap, so this spectrum, which lacks it, may be far from the real one.", "Every transition is moved up by 0.16 eV, which makes the least direct gap 0.87 eV, as in HSE06. The band gap in HSE06 is 0.72 eV, and without phonons nothing is absorbed between the two.", "The transition across r²SCAN+rVV10's least direct gap, at the zone-boundary point k = (0, 0.5, 1), is allowed: its Kane energy 2|p|²/m is 1.26 eV, as a mean over polarisations (1.9 across c and 0.00 along c).", "Some polarisation reaches 1 per μm at 0.87 eV, and at 1.22 eV all of them do, a spread of 0.35 eV. By axis, it is first reached at 0.87 eV across c and 1.22 eV along c.", "Up to 8 eV, the mean ε₂, smoothed by 0.1 eV, has peaks of 9.3 at 1.0 eV, 5.5 at 2.2 eV and 9.4 at 4.6 eV.", "Light of 589 nm lies above the direct gap, so the index there is the real part of a complex one, which we haven't tested and which can change fast with the wavelength. The mean index doesn't rise from 656 nm to 486, where it is 2.79 and 2.67, so it has no Abbe number.", "Sunlight (AM1.5G) offers 59.3 mA/cm² above the band gap of 0.72 eV, of which a film 500 nm thick on a mirror, with no reflection at its front, absorbs 52.1 by direct transitions. With only the radiative loss of a perfect absorber with that gap, a film's efficiency would be 21.3%.", "Spin–orbit coupling, which is left out, narrows the least direct gap by 0.25 eV, and may move the onsets by as much. A solar cell's efficiency could be far from this one.", "Spin–orbit coupling may invert these bands, which would make this spectrum's edge false."]}, "run_times": {"this_property": ["HSE06 single point with band energies (5 atoms, 100 k-points, bands at 4 k-points): 54 s on 32 vCPUs (Intel Xeon).", "r²SCAN+rVV10 single point with independent-particle optics, 2 runs (5 atoms, 200 k-points): 84 s (1 k-point for the optics, 35 empty bands) and 11 min (63 empty bands, k·p interpolation between the k-points) on 4 vCPUs (Intel Xeon).", "Together these used 77 vCPU-minutes."]}}